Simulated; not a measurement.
{"formula": "ZrCoBi", "space_group": "F-43m", "property": "electronic permittivity and Born charges", "method": {"name": "HSE06 perturbation theory, with the ions held, on the structure from r²SCAN", "program": "dft", "known_error": "In our tests of HSE06 on 19 crystals without moments, the electronic permittivity was typically 2% from the measured one, and at worst 35% too low."}, "notes": ["The indices and the reflectance, at normal incidence, hold well below the gap and above the vibrations, and the polarisability is by Clausius and Mossotti's relation.", "The structure's stability wasn't tested in HSE06.", "The values leave out spin–orbit coupling."], "caution": "Some of these results are doubtful; see the notes after them.", "values": {"electronic_permittivity": 17.2, "refractive_index": 4.15, "principal_refractive_indices": [4.145, 4.145, 4.145], "birefringence": 0.0, "reflectance_below_the_gap": 0.374, "electronic_polarisability_Å3_per_formula_unit": 11.9, "electronic_permittivity_tensor": [[17.2, 0, 0], [0, 17.2, 0], [0, 0, 17.2]], "born_charges_e": [{"site": "Zr", "mean": 3.04}, {"site": "Co", "mean": -4.8}, {"site": "Bi", "mean": 1.76}]}, "structure": {"cell": {"a": 6.184}, "sites": [["Zr", "4a", 0, 0, 0], ["Co", "4c", 0.25, 0.25, 0.25], ["Bi", "4b", 0.5, 0.5, 0.5]], "relaxed_in": "r²SCAN", "starting_structure": "a calculated one from the Materials Project"}, "ground_state": {"method": "r²SCAN", "program": "dft", "energy_above_hull_meV_per_atom": 0, "magnetic_order": "none"}, "notes_on_the_results": {"notes": ["Where the gap without exact exchange is narrow or closed, as it is here, HSE06's electronic permittivity can be far off. In our test on PbS, as HSE06 relaxed it, it was 24% too low.", "The remaining notes are on the crystal's structure and ground state.", "Spin–orbit coupling narrows the gap in r²SCAN little, if at all. In our tests on such compounds of Pb, Bi or Po, that gap was typically 20 to 30% narrower than HSE06's, which may itself be too wide."]}, "run_times": {"this_property": ["HSE06 single point (3 atoms, 4×4×4 k-mesh): 11 s on 16 vCPUs (AMD EPYC).", "HSE06 DFPT permittivity and Born charges with their ground state (3 atoms, 4×4×4 k-mesh, 4×4×4 k-mesh for the field's response in a reduced basis, 3×3×3 k-mesh for the exact exchange in that response): 2.9 min on 16 vCPUs (Intel Xeon).", "Together these used 49 vCPU-minutes."]}}